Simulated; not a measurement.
{"material": "amorphous As₃₆Ge₂₇Te₃₇", "nominal_atomic_percent": {"As": 36.0, "Ge": 27.0, "Te": 37.0}, "how_its_cells_were_made": "A learned potential (a NEP) cooled 6 melts of about 100 atoms (starting temperature 1200 K) at 0.7 K/ps, under 0.3 GPa, and another, PET-MAD, annealed them. VASP, in r²SCAN+rVV10 without spin, then relaxed each glass's atoms and volume at 0 K. The melts were cooled under a load, which was chosen to bring six trial glasses near their measured densities. So fast a quench leaves more disorder than a real glass has, and the composition may really crystallise or unmix.", "cell": "Number 1 of 6. One cell's values scatter about the glass's.", "atoms_in_the_cell": {"As": 36, "Ge": 27, "Te": 37}, "structure": {"method": "A learned potential's quench, last relaxed in r²SCAN+rVV10 by our DFT code.", "cubic_cell_side_angstrom": 14.309, "positions_angstrom": {"As": [[9.45, 11.2, 14.22], [5.76, 8.13, 10.39], [9.01, 13.33, 13.0], [2.67, 11.0, 3.2], [6.09, 7.55, 13.89], [5.75, 0.81, 8.64], [4.08, 1.3, 6.84], [0.5, 0.68, 6.81], [9.36, 11.02, 10.43], [0.65, 7.49, 1.88], [5.75, 11.35, 12.17], [11.25, 2.1, 5.62], [10.57, 13.06, 11.11], [2.36, 0.24, 8.31], [10.91, 2.05, 1.4], [3.15, 13.42, 3.62], [5.22, 5.59, 6.3], [9.42, 9.54, 12.42], [4.11, 7.73, 1.89], [5.38, 11.6, 8.41], [12.64, 12.37, 12.2], [4.48, 10.29, 10.28], [7.4, 5.9, 12.59], [11.21, 6.44, 0.24], [3.58, 0.31, 14.04], [7.01, 6.2, 4.7], [11.93, 11.43, 0.09], [10.33, 4.15, 4.61], [12.77, 10.06, 11.34], [0.76, 10.35, 10.59], [7.56, 12.61, 11.08], [12.92, 9.23, 13.67], [4.65, 13.43, 5.62], [12.59, 4.75, 3.75], [2.36, 7.76, 3.69], [0.63, 11.45, 1.86]], "Ge": [[8.83, 5.98, 0.31], [3.28, 12.44, 7.38], [12.15, 7.16, 4.5], [14.14, 11.15, 8.39], [9.56, 4.73, 9.18], [0.69, 13.82, 4.58], [0.42, 4.5, 6.63], [12.87, 7.31, 8.44], [5.66, 9.64, 6.98], [12.0, 4.39, 1.4], [13.32, 2.44, 12.93], [5.01, 1.94, 10.73], [11.94, 5.84, 12.21], [6.58, 3.83, 13.67], [12.18, 1.4, 3.45], [5.67, 14.24, 2.86], [6.98, 9.21, 12.3], [8.66, 7.59, 5.94], [9.18, 0.69, 5.38], [7.29, 2.51, 7.9], [0.47, 4.3, 10.27], [1.86, 3.07, 5.15], [8.48, 11.48, 5.33], [2.85, 10.3, 13.17], [6.18, 8.01, 3.28], [0.23, 6.22, 12.06], [0.92, 9.48, 0.33]], "Te": [[9.98, 9.37, 4.53], [8.99, 13.48, 7.49], [7.83, 4.01, 1.68], [1.55, 10.73, 6.48], [3.73, 14.02, 11.5], [1.56, 12.65, 13.96], [0.97, 7.9, 9.75], [12.4, 13.12, 3.91], [4.04, 4.38, 11.38], [10.51, 5.8, 6.76], [4.91, 2.45, 2.65], [12.08, 9.79, 7.7], [7.39, 2.1, 11.88], [8.8, 13.38, 3.3], [4.38, 10.33, 1.22], [4.08, 3.39, 14.22], [8.0, 9.06, 7.99], [10.26, 7.0, 10.49], [0.5, 1.8, 3.12], [3.86, 7.41, 12.19], [0.03, 4.26, 0.2], [13.16, 9.05, 2.9], [9.62, 1.71, 8.74], [8.2, 8.3, 1.57], [12.57, 0.47, 0.11], [0.85, 1.88, 11.26], [6.0, 10.47, 4.49], [12.91, 3.73, 8.41], [2.38, 4.49, 8.45], [5.89, 13.59, 0.32], [3.91, 7.71, 7.12], [3.16, 5.16, 3.86], [0.05, 7.08, 6.09], [6.84, 4.99, 8.66], [7.17, 2.39, 5.3], [11.12, 3.34, 11.88], [13.14, 13.57, 8.21]]}}, "density": {"method": "The volume that VASP's r²SCAN+rVV10 gave after the learned potential's quench.", "known_error": "It was about 4% under the measured density in 32 chalcogenide glasses and films.", "g_per_cm3": 5.32}, "thermal_conductivity": {"method": "Calculated by the harmonic theory of Allen and Feldman, in r²SCAN+rVV10 without spin, by our plane-wave PAW DFT code. That relaxed the cell's atoms again at its volume, to 0.003 eV/Å, and found its force constants by perturbation theory, at 300 eV and Γ. They were interpolated to 4×4×4 wavevectors. The long-ranged forces of the Born charges are left out in this cell, and the levels there are smeared by 0.05 eV. A mode's diffusivity sums its couplings to the others by the heat flux, and we gave that sum's delta function a Gaussian's standard deviation of 0.38 meV, which is four spacings of the lower half of the modes. The modes have Bose–Einstein statistics, and the structure is frozen at every temperature. Anharmonicity, the long free paths of sound waves, any electrons' heat and a film's interfaces are left out.", "known_error": "It usually reads low, and it failed its check on changes. For about 35 chalcogenide glasses and films at room temperature, it gave a median of about 0.75 of the measured value, and 0.6 to 1.15 for eight in ten. Most bulk selenides read about 0.7, as did Ge₂Sb₂Te₅, the best-measured film, while one laboratory's films and two Te-rich glasses mostly read high. It followed the changes among bulk Ge–Ga–Se glasses, but among like tellurides it did worse than assuming none. Other temperatures are unchecked, and many such glasses soften or crystallise below 600 K.", "at_300_k_w_per_m_k": 0.16, "along_x_y_and_z_at_300_k_w_per_m_k": [0.145, 0.157, 0.177], "by_temperature_w_per_m_k": {"100 K": 0.147, "150 K": 0.154, "200 K": 0.157, "250 K": 0.159, "300 K": 0.16, "400 K": 0.161, "500 K": 0.161, "600 K": 0.161}, "notes_on_the_results": {"cautions": ["Its response to a field was very uneven, or off by over 10% by the program's estimate, so it was run again without the field."]}}, "run_times": ["r²SCAN+rVV10 relaxation, perturbation theory with a field and Allen–Feldman sums in our DFT code (100 atoms): 995 s on 16 vCPUs (AMD EPYC).", "r²SCAN+rVV10 relaxation, perturbation theory and Allen–Feldman sums in our DFT code (100 atoms): 902 s on 16 vCPUs (AMD EPYC)."]}